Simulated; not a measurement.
{"formula": "CdGaPS", "space_group": "R3m", "property": "point defect", "of": {"defect": "O on P's site"}, "method": {"name": "HSE06 supercell at one k-point, with the atoms held where r²SCAN left them after a search in PBEsol, and corrected for its size", "program": "VASP 6.6.1, with our DFT code for the band gap and the permittivities, and pydefect 0.10.1 for the correction"}, "notes": ["Charges from +1 to −3 were calculated, in a supercell of 48 atoms whose images lie 10.6 Å apart. There, at one mean-value k-point, away from Γ, VASP relaxed 20 defect structures with PBEsol, and then, with r²SCAN, the best at each charge that the defect held. A relaxation stops, often at its first step in the second functional, once it is predicted to gain under 4 meV more in the first or 8 meV in the second, and that gain is counted. One that runs out of steps may have up to 50 meV left. The size correction (after Kumagai and Oba) uses a static permittivity of 10.5 to 10.6 by axis.", "Only the nearest neighbours are listed, so longer bonds may be left out.", "The remaining notes are on the crystal's structure and ground state.", "The gap in r²SCAN is typically 20 to 30% too narrow, by our tests."], "structure": {"cell": {"a": 3.949, "c": 19.997}, "sites": [["Cd", "3a", 0, 0, 0], ["Ga", "3a", 0, 0, 0.4949], ["P", "3a", 0, 0, 0.1261], ["S", "3a", 0, 0, 0.6112]], "relaxed_in": "r²SCAN", "starting_structure": "a calculated one, made by putting other elements into a structure from the Materials Project or the Crystallography Open Database and relaxing it with the learned potential PET-OMat"}, "values": {"host_band_gap_eV": 2.13, "stable_charges": [1, -1], "transition_levels": [{"charges": "+1/-1", "above_valence_band_eV": 1.59, "below_conduction_band_eV": 0.54}]}, "ground_state": {"method": "r²SCAN", "program": "our DFT code", "energy_above_hull_meV_per_atom": 39, "magnetic_order": "none"}, "notes_on_the_results": {"notes": ["VASP then ran HSE06 on three of the defect's structures and on the perfect cell, with the atoms held. Those are the states that were stable in r²SCAN or might become so, and the hybrid hasn't tested any other charge. The valence-band top is the perfect cell's highest level, moved by r²SCAN's step from its k-point to the true top, and the gap of 2.1 eV is HSE06's by our DFT code.", "As the Fermi level rises through the gap, the defect's charge goes from +1 to −1. (+1/−1) lies 1.59 eV above the valence-band top and 0.54 eV below the conduction-band bottom. It takes more than one electron at once (negative U), and there the charge 0 lies 0.31 eV higher.", "Counting from the valence-band top, the study from r²SCAN's energies, in the same gap, has (+1/−1) at 1.49 eV.", "At a charge of +1, it has 2 Ga at 1.98 Å and 1 Cd at 2.32 Å, where P had 3 Ga at 2.39 Å and 1 Cd at 2.52 Å (of which 1 Ga is now 3.36 Å away), and lies 0.5 Å off the site. At a charge of −1, it has 2 Ga at 1.87 Å and 1 Cd at 2.48 Å, where P had 3 Ga at 2.39 Å and 1 Cd at 2.52 Å (of which 1 Ga is now 3.11 Å away), and lies 0.9 Å off the site, and one Cd atom has moved 0.9 Å towards the defect's site."], "on_the_method": {"known_error": "Twenty donors' levels were 0.13 eV from measured ones on average, but the eight deeper than 0.1 eV were 0.3 off and the worst 1.2."}}, "run_times": {"this_property": ["Our DFT code, r²SCAN single point (4 atoms, 108 k-points): 5 s on 4 vCPUs (AMD EPYC).", "Our DFT code, HSE06 single point (4 atoms, 108 k-points): 11 s on 16 vCPUs (AMD EPYC).", "Our DFT code, r²SCAN single point with band energies (4 atoms, 256 k-points, bands at 4 k-points): 8 s on 4 vCPUs (AMD EPYC).", "Our DFT code, r²SCAN DFPT Γ-point phonons, permittivity and Born charges with their ground state (4 atoms, 196 k-points, 784-point k-mesh for the density and further k-points of its own for the field's response): 95 s on 4 vCPUs (AMD EPYC).", "pydefect, finite-size charge corrections, 22 runs: 2 to 3 s each on 4 vCPUs, summing to 55 s.", "Its runs, timed or not, include those on the perfect crystal, and the semilocal search for the defect's structures."]}}